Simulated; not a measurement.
{"formula": "BaSrTi2N4", "space_group": "P4mm", "property": "electronic permittivity and Born charges", "method": {"name": "HSE06 perturbation theory, with the ions held, on the structure from r²SCAN", "program": "dft", "known_error": "In our tests of HSE06 on 19 crystals without moments, the electronic permittivity was typically 2% from the measured one, and at worst 35% too low."}, "notes": ["The indices and the reflectance, at normal incidence, hold well below the gap and above the vibrations, and the polarisability is by Clausius and Mossotti's relation. A single permittivity is a mean over directions, and the single index and the reflectance follow from the mean electronic permittivity. The principal indices are listed lowest first, and the birefringence is their spread.", "Tensors have x along a and y in the plane of a and b, and a Born tensor is that of the atom at its site's listed position, with a row for each direction of the field. An element's sites are numbered in the structure's order.", "The structure's stability wasn't tested in HSE06.", "The remaining notes are on the crystal's structure and ground state.", "The gap in r²SCAN is typically 20 to 30% too narrow, by our tests."], "caution": "Some of these results are doubtful; see the notes after them.", "values": {"electronic_permittivity": 6.67, "refractive_index": 2.58, "principal_refractive_indices": [2.502, 2.621, 2.621], "birefringence": 0.12, "reflectance_below_the_gap": 0.195, "electronic_polarisability_Å3_per_formula_unit": 19.1, "electronic_permittivity_tensor": [[6.87, 0, 0], [0, 6.87, 0], [0, 0, 6.26]], "born_charges_e": [{"site": "Ba", "mean": 2.86, "tensor": [[2.74, 0, 0], [0, 2.74, 0], [0, 0, 3.1]]}, {"site": "Sr", "mean": 2.59, "tensor": [[2.47, 0, 0], [0, 2.47, 0], [0, 0, 2.81]]}, {"site": "Ti1", "mean": 4.27, "tensor": [[4.72, 0, 0], [0, 4.72, 0], [0, 0, 3.38]]}, {"site": "Ti2", "mean": 4.02, "tensor": [[4.57, 0, 0], [0, 4.57, 0], [0, 0, 2.92]]}, {"site": "N1", "mean": -3.04, "tensor": [[-2.09, 0, 0], [0, -2.09, 0], [0, 0, -4.93]]}, {"site": "N2", "mean": -3.09, "tensor": [[-2.58, 0, 0], [0, -2.58, 0], [0, 0, -4.12]]}, {"site": "N3", "mean": -3.8, "tensor": [[-5.02, 0, 0], [0, -4.81, 0], [0, 0, -1.58]]}]}, "structure": {"cell": {"a": 3.935, "c": 7.887}, "sites": [["Ba", "1a", 0, 0, 0], ["Sr", "1b", 0.5, 0.5, 0.3329], ["Ti", "1a", 0, 0, 0.5777], ["Ti", "1b", 0.5, 0.5, 0.743], ["N", "1a", 0, 0, 0.3464], ["N", "1b", 0.5, 0.5, 0.973], ["N", "2c", 0.5, 0, 0.6579]], "relaxed_in": "r²SCAN", "starting_structure": "a calculated one from the Open Quantum Materials Database"}, "ground_state": {"method": "r²SCAN", "program": "dft", "energy_above_hull_meV_per_atom": 14, "magnetic_order": "none"}, "notes_on_the_results": {"notes": ["Those differ slightly, which adds to the error of any difference between the runs, and can by itself fail a check.", "The field's k-mesh was a little too coarse. So HSE06's response is corrected by two thirds of the change that r²SCAN shows from that mesh to a converged one, since HSE06's electronic permittivity changed by about that share in our tests. Uncorrected, the mean electronic permittivity is 6.50.", "Where the gap without exact exchange is narrow or closed, as it is here, HSE06's electronic permittivity can be far off."]}, "run_times": {"this_property": ["HSE06 single point (8 atoms, 64 k-points): 13 s on 16 vCPUs (AMD EPYC).", "HSE06 DFPT permittivity and Born charges with their ground state (8 atoms, 64 k-points): 4.0 min on 16 vCPUs (AMD EPYC).", "r²SCAN DFPT permittivity and Born charges with their ground state (8 atoms, 64 k-points): 1.7 min on 4 vCPUs (Intel Xeon).", "r²SCAN DFPT permittivity and Born charges with their ground state (8 atoms, 192 k-points, further k-points of its own for the field's response): 20 s on 16 vCPUs (AMD EPYC).", "Together these used 80 vCPU-minutes."]}}